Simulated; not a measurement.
{"series": "Exchange of X in TaX5 with H2, in the gas", "what_changes": "the ligand X", "about": "These values are gathered from the members' own records, and the series may have further members that aren't given here. A pair of members is compared in the methods that have both. The methods disagree on it if two put it in opposite orders, each by more than any stated margin, and it's otherwise too close to tell if one is within that margin. Signs are counted likewise. A percentage is null where the mean size is within the margin. Agreement between methods doesn't show that they're right.", "quantities": [{"quantity": "the reaction's enthalpy at 298 K, in kJ/mol", "methods_and_checks": ["Single points, in Gaussian bases, on PBE0-D3(BJ) structures, with shared vibrational and spin–orbit terms. CCSD(T) is in a triple-zeta basis, with MP2's correction to quadruple zeta. A member may never have been made. The check that follows covers only the members that are marked as within it. On 30 measured exchange enthalpies (nearly all the mean, per ligand, of replacing all of a centre's halides, methyls or hydrides with HF or water), ωB97M-V is off by a mean of 5 kJ/mol (11%), and passes the marks that were set beforehand."], "members": [{"member": "TaF5 (X = F)", "ωB97M-V": 157.8, "PBE0-D3(BJ)": 152.5, "r²SCAN-D4": 172.9, "ωB97M(2)": 159.0, "CCSD(T)": 163.2}, {"member": "TaCl5 (X = Cl)", "ωB97M-V": 104.3, "PBE0-D3(BJ)": 107.5, "r²SCAN-D4": 118.8, "ωB97M(2)": 109.1, "CCSD(T)": 109.1}, {"member": "TaBr5 (X = Br)", "ωB97M-V": 96.5, "PBE0-D3(BJ)": 103.3, "r²SCAN-D4": 111.1, "ωB97M(2)": 108.6, "CCSD(T)": 105.8}, {"member": "TaI5 (X = I)", "ωB97M-V": 78.2, "PBE0-D3(BJ)": 90.4, "r²SCAN-D4": 92.0, "ωB97M(2)": 97.1, "CCSD(T)": 92.8}, {"member": "Ta(NMe2)5 (X = NMe2, dimethylamido)", "ωB97M-V": 53.8, "PBE0-D3(BJ)": 48.2, "r²SCAN-D4": 59.8, "ωB97M(2)": 59.3}, {"member": "Ta(OMe)5 (X = OMe, methoxo)", "ωB97M-V": 117.1, "PBE0-D3(BJ)": 110.7, "r²SCAN-D4": 126.5, "ωB97M(2)": 120.3, "CCSD(T)": 126.0}, {"member": "Ta(OEt)5 (X = OEt, ethoxo)", "ωB97M-V": 122.2, "PBE0-D3(BJ)": 114.8, "r²SCAN-D4": 130.2, "ωB97M(2)": 125.9, "CCSD(T)": 132.4}], "agreement": {"margin": 4.0, "all methods": {"on_each_member's_sign": {"agree": 7, "disagree": 0}, "on_each_pair's_order": {"agree": 18, "disagree": 0, "too_close_to_tell": 3}}, "PBE0-D3(BJ) against ωB97M-V": {"on_each_member's_sign": {"agree": 7, "disagree": 0}, "on_each_pair's_order": {"agree": 20, "disagree": 0, "too_close_to_tell": 1}, "mean_difference": -0.357, "mean_absolute_difference_as_percent_of_the_mean_size": 6.4, "mean_absolute_difference_in_changes_between_members_as_percent_of_their_mean_size": 22.3}, "r²SCAN-D4 against ωB97M-V": {"on_each_member's_sign": {"agree": 7, "disagree": 0}, "on_each_pair's_order": {"agree": 20, "disagree": 0, "too_close_to_tell": 1}, "mean_difference": 11.6, "mean_absolute_difference_as_percent_of_the_mean_size": 11.2, "mean_absolute_difference_in_changes_between_members_as_percent_of_their_mean_size": 10.8}, "ωB97M(2) against ωB97M-V": {"on_each_member's_sign": {"agree": 7, "disagree": 0}, "on_each_pair's_order": {"agree": 20, "disagree": 0, "too_close_to_tell": 1}, "mean_difference": 7.06, "mean_absolute_difference_as_percent_of_the_mean_size": 6.8, "mean_absolute_difference_in_changes_between_members_as_percent_of_their_mean_size": 17.3}, "CCSD(T) against ωB97M-V": {"on_each_member's_sign": {"agree": 6, "disagree": 0}, "on_each_pair's_order": {"agree": 14, "disagree": 0, "too_close_to_tell": 1}, "mean_difference": 8.87, "mean_absolute_difference_as_percent_of_the_mean_size": 7.9, "mean_absolute_difference_in_changes_between_members_as_percent_of_their_mean_size": 13.1}}}, {"quantity": "the saddle point's enthalpy over the separate reactants at 298 K, in kJ/mol", "methods_and_checks": ["Single points, in Gaussian bases, on PBE0-D3(BJ) structures, with shared vibrational and spin–orbit terms. CCSD(T) is in a triple-zeta basis, with MP2's correction to quadruple zeta. A member may never have been made. The check that follows covers only the members that are marked as within it. A check on 9 measured activation energies (of β-hydride elimination from alkyls of B, Al and Ga, and of the decay of SiH4, Si2H6 and GeH4) missed its marks, as only 5 gave a saddle in PBE0. With ωB97M-V added for such saddles, 9 of the same cases give one, and ωB97M-V is off by a mean of 10 kJ/mol (6.3%), and most on Si2H6, whose saddle lies under its products. Its changes between like molecules are 83% off, and too few are clear for a verdict. Any complex of the two reactants isn't calculated here. Where a Lewis acid meets a base such as NH3 or H2O, the barrier from their complex can be higher by 100 kJ/mol or more."], "members": [{"member": "TaF5 (X = F)", "note": "In enthalpy the saddle lies below the separate products, so parting those takes more than this barrier.", "ωB97M-V": 148.6, "PBE0-D3(BJ)": 139.9, "r²SCAN-D4": 142.5, "ωB97M(2)": 148.9, "CCSD(T)": 155.9}, {"member": "TaCl5 (X = Cl)", "ωB97M-V": 116.1, "PBE0-D3(BJ)": 105.1, "r²SCAN-D4": 110.2, "ωB97M(2)": 116.9, "CCSD(T)": 119.9}, {"member": "TaBr5 (X = Br)", "ωB97M-V": 105.1, "PBE0-D3(BJ)": 96.8, "r²SCAN-D4": 102.3, "ωB97M(2)": 110.7, "CCSD(T)": 109.4}, {"member": "TaI5 (X = I)", "ωB97M-V": 86.5, "PBE0-D3(BJ)": 78.7, "r²SCAN-D4": 82.2, "ωB97M(2)": 95.4, "CCSD(T)": 92.5}, {"member": "Ta(NMe2)5 (X = NMe2, dimethylamido)", "ωB97M-V": 96.1, "PBE0-D3(BJ)": 80.1, "r²SCAN-D4": 84.4, "ωB97M(2)": 90.9}, {"member": "Ta(OMe)5 (X = OMe, methoxo)", "note": "In enthalpy the saddle lies below the separate products, so parting those takes more than this barrier.", "ωB97M-V": 110.5, "PBE0-D3(BJ)": 99.1, "r²SCAN-D4": 99.9, "ωB97M(2)": 109.4, "CCSD(T)": 112.5}, {"member": "Ta(OEt)5 (X = OEt, ethoxo)", "note": "In enthalpy the saddle lies below the separate products, so parting those takes more than this barrier.", "ωB97M-V": 113.5, "PBE0-D3(BJ)": 102.2, "r²SCAN-D4": 104.6, "ωB97M(2)": 113.9}], "agreement": {"margin": 4.0, "all methods": {"on_each_member's_sign": {"agree": 7, "disagree": 0}, "on_each_pair's_order": {"agree": 16, "disagree": 1, "too_close_to_tell": 4}}, "PBE0-D3(BJ) against ωB97M-V": {"on_each_member's_sign": {"agree": 7, "disagree": 0}, "on_each_pair's_order": {"agree": 17, "disagree": 0, "too_close_to_tell": 4}, "mean_difference": -10.6, "mean_absolute_difference_as_percent_of_the_mean_size": 9.6, "mean_absolute_difference_in_changes_between_members_as_percent_of_their_mean_size": 14.2}, "r²SCAN-D4 against ωB97M-V": {"on_each_member's_sign": {"agree": 7, "disagree": 0}, "on_each_pair's_order": {"agree": 16, "disagree": 0, "too_close_to_tell": 5}, "mean_difference": -7.19, "mean_absolute_difference_as_percent_of_the_mean_size": 6.5, "mean_absolute_difference_in_changes_between_members_as_percent_of_their_mean_size": 18.0}, "ωB97M(2) against ωB97M-V": {"on_each_member's_sign": {"agree": 7, "disagree": 0}, "on_each_pair's_order": {"agree": 16, "disagree": 1, "too_close_to_tell": 4}, "mean_difference": 1.39, "mean_absolute_difference_as_percent_of_the_mean_size": 2.9, "mean_absolute_difference_in_changes_between_members_as_percent_of_their_mean_size": 23.9}, "CCSD(T) against ωB97M-V": {"on_each_member's_sign": {"agree": 5, "disagree": 0}, "on_each_pair's_order": {"agree": 9, "disagree": 0, "too_close_to_tell": 1}, "mean_difference": 4.68, "mean_absolute_difference_as_percent_of_the_mean_size": 4.1, "mean_absolute_difference_in_changes_between_members_as_percent_of_their_mean_size": 9.5}}}]}